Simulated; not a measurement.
{"formula": "BaNiHfS3", "space_group": "P2_1/m", "property": "band gap", "method": {"name": "HSE06, without phonons or spin–orbit coupling", "program": "dft", "known_error": "In our tests HSE06 left no gap in two magnets that are measured to have one of about 1 eV or more."}, "notes": ["The calculation keeps the crystal's symmetry, so it could miss a gap that needs orbitals or charges to order, or atoms to pair."], "caution": "The crystal's structure or ground state is in some doubt; see the notes after the results.", "values": {"band_gap_eV": 0.0}, "structure": {"cell": {"a": 8.2, "b": 3.778, "c": 8.794, "beta": 109.51}, "sites": [["Ba", "2e", 0.2146, 0.25, 0.2555], ["Ni", "2e", 0.0933, 0.25, 0.6073], ["Hf", "2e", 0.6933, 0.25, 0.1707], ["S", "2e", 0.1115, 0.25, 0.8662], ["S", "2e", 0.5369, 0.25, 0.8498], ["S", "2e", 0.791, 0.25, 0.4656]], "relaxed_in": "r²SCAN", "starting_structure": "a calculated one from the Alexandria database"}, "ground_state": {"method": "r²SCAN", "program": "dft", "energy_above_hull_meV_per_atom": 81, "band_gap_eV": 0.0, "band_gap_with_spin_orbit_eV": 0.0, "magnetic_order": "ferromagnetic", "kind_of_order_is_decided_in_this_method": false}, "notes_on_the_results": {"notes": ["The valence and conduction bands overlap, by at least 0.53 eV.", "Neither spin has a gap at the Fermi level in HSE06.", "The remaining notes are on the crystal's structure and ground state.", "The magnetic order is undecided, since a rougher run with opposed spins, which are slight within the atomic spheres, ended near or below parallel spins and wasn't followed up. DFT often gives a metal weak moments that the real one lacks, so this one's may not be real."]}, "run_times": {"this_property": ["HSE06 single point with band energies (12 atoms, 70 k-points, bands at 7 k-points, spin-polarised): 99 s on 16 vCPUs (Intel Xeon).", "PBEsol+U single point (12 atoms, 12 k-points, spin-polarised): 13 s on 4 vCPUs (Intel Xeon).", "HSE06 single point (12 atoms, 70 k-points, spin-polarised): 2.0 min on 16 vCPUs (Intel Xeon).", "Together these used 60 vCPU-minutes."]}}